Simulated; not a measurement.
{"formula": "Sr2Cu3Zn2", "space_group": "C2/m", "property": "plasma frequency and Fermi velocity", "method": {"name": "r²SCAN", "program": "The DFT code and BoltzTraP2 26.3.1", "known_error": "In our tests on 28 metals, its plasma frequencies missed the measured ones by 13% in the median and were mostly too high, most of all in the magnets Fe and FeSn, at 1.7 and 2.6 times the measured."}, "notes": ["BoltzTraP2 interpolated the bands from 3128 irreducible k-points. The sums over the Fermi surface are at 300 K, without spin–orbit coupling. The plasma frequency is Drude's, unscreened. All electrons are taken to have one mean free path λ, which isn't calculated. Correlations that make electrons heavier are left out."], "values": {"plasma_frequency_eV": 4.9, "rms_fermi_velocity_1e5_m_per_s": 6.05, "resistivity_times_mean_free_path_1e-16_ohm_m2": 13.9, "lowest_plasma_frequency_eV": 3.31, "highest_plasma_frequency_eV": 5.58, "resistivity_times_mean_free_path_along_best_axis_1e-16_ohm_m2": 11.0, "resistivity_times_mean_free_path_along_worst_axis_1e-16_ohm_m2": 22.2}, "structure": {"cell": {"a": 11.288, "b": 4.043, "c": 7.311, "beta": 119.37}, "sites": [["Sr", "4i", 0.367, 0, 0.2484], ["Cu", "2a", 0, 0, 0], ["Cu", "4i", 0.1672, 0, 0.4218], ["Zn", "4i", 0.3729, 0, 0.7977]], "relaxed_in": "r²SCAN", "starting_structure": "a calculated one from the Alexandria database"}, "ground_state": {"method": "r²SCAN", "program": "dft", "energy_above_hull_meV_per_atom": 71, "magnetic_order": "none"}, "notes_on_the_results": {"notes": ["The plasma frequency is 5.58 eV along b, 5.47 at 16° from the normal to the ab plane and 3.31 at 16° from a, with a root mean square of 4.90. On their own k-mesh, these sums have 0.52 states per eV and atom at the Fermi level.", "The resistivity times λ is 11.0 × 10⁻¹⁶ Ω m² along b, 12.4 at 14° from the normal to the ab plane and 22.2 at 14° from a, with a harmonic mean of 13.9."]}, "run_times": {"this_property": ["r²SCAN single point with band energies, 8 runs (7 atoms, 300 k-points): from 9 s (bands at 144 k-points) to 29 s (bands at 1,564 k-points) on 16 vCPUs (AMD EPYC), summing to 2.4 min.", "BoltzTraP2, band interpolation and Boltzmann transport, 4 runs (7 atoms, 4 bands): from 7 s (144 irreducible k-points) to 59 s (3,128 irreducible k-points) on 4 vCPUs (AMD EPYC), summing to 87 s.", "Together these used 44 vCPU-minutes."]}}